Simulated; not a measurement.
{"material": "amorphous B₀.₇Hf₀.₃O₁N₀.₄₃ on GaN", "family": "amorphous insulators on GaN and silicon carbide", "design": {"channel": "GaN", "host": "B", "guest": "Hf", "share": 0.3, "nitrogen": 0.3}, "what": "one cell of amorphous B₀.₇Hf₀.₃O₁N₀.₄₃", "formula": "Hf15B35N21O51", "method": "Quenched from the melt with the learned potential PET-MAD, which also gave the vibrations, and relaxed with its cell in r²SCAN (our DFT code). The gap with vibrations is from one snapshot, so its difference from the gap at rest is noisy. A gap is at Γ. It passes over one filled level for every 20 anions, and up to as many empty ones that are spread over fewer than ten atoms. The optical permittivity is from r²SCAN in VASP.", "check_against_measurements": {"summary": "Barriers for holes were compared with 18 photoemission values from three groups, mostly of simple oxides on GaN. A change of insulator within one group's values was 0.63 eV off, against 1.03 eV for predicting no change, but among the metal oxides alone it was hardly better than predicting no change. Barriers for electrons failed the same check (1.6 eV off, no better than no change), and oxynitrides, the interface's own dipole and the other properties are unchecked.", "properties": {"barrier for holes": {"bar": "missed, with an error in a change of 0.63 eV, where 0.5 was allowed and predicting no change gives 1.03", "least_change_taken_as_resolved": "0.65 eV"}}, "failed": {"barrier for electrons": "an error in a change of 1.63 eV, against a bar of 0.50 and 1.60 for predicting no change"}}, "known_limit": "Against 12 measured cases on GaN and SiC, ten of this method's conduction edges were within about 0.8 eV, as often high as low. MgO's was about 3 eV too low, and that of an oxide of Al and Ti 1.5 eV too high. So a change in the barrier for electrons between insulators was no better than predicting none.", "caveats": ["By our own rule, a cell is partly crystallised if its cations' strongest Bragg peak is over half a perfect crystal's. Glassy ones have 0.15 to 0.4 of it, and some lie between.", "The hybrid's gaps of these glasses can miss those of real films by about 2 eV either way. Silica's is 9.9 eV against a measured 8.9 (Afanas'ev and Stesmans, 2000), and MgO's barriers on GaN are 2.3 eV for holes and 0.1 for electrons, against a measured 1.2 and 2.8 (Supardan and colleagues, 2019)."], "quench_ps": 14.1, "partly_crystallised": false, "density_g_cm3": 4.132, "optical_permittivity_zz": 2.867, "gap_ev": {"r2scan": 4.188, "hse06": 5.147, "dielectric_dependent_pbe0": 6.767, "dielectric_dependent_pbe0_with_vibrations": 6.52}, "cations": {"B": {"anions_around": 2.914, "median_bond_angstrom": 1.394}, "Hf": {"anions_around": 5.533, "median_bond_angstrom": 2.083}}, "largest_force_left_ev_angstrom": 0.045, "structure_from_learned_potential": {"lattice_angstrom": [[11.964, 0.0, 0.0], [0.0, 11.964, 0.0], [0.0, 0.0, 11.964]], "sites_fractional": [["Hf", 0.8528, 0.1894, 0.7198], ["O", 0.9948, 0.1007, 0.6449], ["N", 0.4666, 0.3385, 0.3444], ["O", 0.1149, 0.1123, 0.1266], ["N", 0.0072, 0.2599, 0.0148], ["O", 0.9031, 0.8939, 0.832], ["O", 0.8562, 0.9633, 0.206], ["Hf", 0.5444, 0.9686, 0.1943], ["N", 0.6342, 0.2214, 0.4344], ["O", 0.2049, 0.3961, 0.0613], ["O", 0.9427, 0.3276, 0.38], ["N", 0.3769, 0.3124, 0.9403], ["N", 0.5411, 0.3314, 0.5514], ["N", 0.6177, 0.3031, 0.1992], ["B", 0.4374, 0.0852, 0.9691], ["O", 0.3981, 0.4959, 0.4465], ["B", 0.6438, 0.6209, 0.9197], ["B", 0.2978, 0.8558, 0.1949], ["Hf", 0.2344, 0.4026, 0.8967], ["Hf", 0.1097, 0.3679, 0.4044], ["O", 0.6355, 0.7362, 0.6617], ["B", 0.369, 0.4102, 0.3742], ["Hf", 0.5073, 0.6264, 0.6889], ["B", 0.5644, 0.1128, 0.4261], ["B", 0.902, 0.5869, 0.6833], ["Hf", 0.6012, 0.6722, 0.148], ["B", 0.387, 0.7884, 0.5347], ["O", 0.4123, 0.6928, 0.8063], ["N", 0.8106, 0.846, 0.6234], ["B", 0.9781, 0.4017, 0.779], ["B", 0.3804, 0.608, 0.4519], ["B", 0.866, 0.6197, 0.1679], ["O", 0.8191, 0.6675, 0.701], ["O", 0.2839, 0.8252, 0.5856], ["Hf", 0.0674, 0.5937, 0.9692], ["Hf", 0.3471, 0.0076, 0.5364], ["B", 0.8675, 0.9883, 0.8983], ["N", 0.8381, 0.947, 0.0072], ["O", 0.4414, 0.8742, 0.4909], ["O", 0.1988, 0.907, 0.1987], ["B", 0.6509, 0.2795, 0.5445], ["N", 0.8778, 0.1437, 0.3052], ["B", 0.9106, 0.0285, 0.285], ["N", 0.2389, 0.258, 0.8001], ["Hf", 0.97, 0.7994, 0.7095], ["O", 0.9843, 0.7056, 0.8684], ["B", 0.9626, 0.2227, 0.3423], ["N", 0.7606, 0.2976, 0.8298], ["O", 0.0782, 0.1992, 0.3382], ["N", 0.5991, 0.0508, 0.3309], ["B", 0.0716, 0.019, 0.6201], ["B", 0.5009, 0.3236, 0.2285], ["O", 0.9222, 0.5421, 0.2326], ["B", 0.2212, 0.6862, 0.1045], ["B", 0.7279, 0.2541, 0.9339], ["N", 0.5159, 0.0636, 0.0439], ["O", 0.6213, 0.4988, 0.6223], ["O", 0.1602, 0.6795, 0.5391], ["O", 0.4769, 0.1002, 0.4944], ["B", 0.8001, 0.9961, 0.1108], ["O", 0.7666, 0.0574, 0.6253], ["O", 0.3057, 0.9091, 0.8547], ["B", 0.9893, 0.4714, 0.1781], ["B", 0.345, 0.0059, 0.8084], ["O", 0.043, 0.9091, 0.6156], ["O", 0.3944, 0.9142, 0.2158], ["O", 0.1671, 0.3044, 0.543], ["O", 0.7407, 0.2956, 0.6117], ["B", 0.0037, 0.3701, 0.9846], ["B", 0.7845, 0.9546, 0.6205], ["O", 0.257, 0.0361, 0.4012], ["O", 0.1844, 0.741, 0.0047], ["O", 0.9265, 0.6768, 0.085], ["O", 0.2649, 0.3933, 0.339], ["O", 0.1564, 0.7574, 0.7232], ["Hf", 0.1303, 0.2206, 0.6734], ["O", 0.4735, 0.6291, 0.2391], ["O", 0.5663, 0.6111, 0.0015], ["B", 0.1978, 0.7552, 0.6145], ["O", 0.8686, 0.0882, 0.8511], ["B", 0.3307, 0.2245, 0.8709], ["O", 0.9909, 0.6367, 0.6244], ["O", 0.0673, 0.5126, 0.4839], ["Hf", 0.7101, 0.1726, 0.2749], ["O", 0.0859, 0.4252, 0.2205], ["O", 0.6644, 0.156, 0.938], ["O", 0.4395, 0.4693, 0.6795], ["Hf", 0.1452, 0.04, 0.2853], ["N", 0.0401, 0.4307, 0.8835], ["B", 0.451, 0.3321, 0.0314], ["O", 0.4218, 0.3313, 0.144], ["N", 0.1648, 0.5834, 0.1193], ["B", 0.3691, 0.672, 0.2582], ["N", 0.9855, 0.2971, 0.7272], ["B", 0.0756, 0.6019, 0.5453], ["O", 0.6184, 0.8307, 0.1519], ["O", 0.1788, 0.0586, 0.6137], ["N", 0.7031, 0.0672, 0.1231], ["O", 0.7251, 0.7032, 0.9323], ["N", 0.3078, 0.7345, 0.1713], ["O", 0.6407, 0.5537, 0.8278], ["O", 0.3749, 0.0207, 0.7032], ["O", 0.7564, 0.6331, 0.1838], ["B", 0.5351, 0.3039, 0.4346], ["B", 0.7439, 0.7505, 0.656], ["B", 0.1674, 0.4672, 0.1393], ["B", 0.643, 0.3267, 0.0854], ["O", 0.0011, 0.9819, 0.3355], ["B", 0.633, 0.0983, 0.0299], ["O", 0.9714, 0.4597, 0.062], ["N", 0.364, 0.1047, 0.8881], ["Hf", 0.8621, 0.78, 0.966], ["O", 0.5615, 0.3572, 0.0091], ["O", 0.3262, 0.6624, 0.363], ["Hf", 0.7314, 0.4355, 0.7412], ["Hf", 0.2689, 0.7482, 0.8543], ["B", 0.5234, 0.4305, 0.616], ["O", 0.2123, 0.5713, 0.8742], ["N", 0.4182, 0.6727, 0.5451], ["B", 0.0616, 0.1863, 0.0727], ["N", 0.8959, 0.4844, 0.7343], ["O", 0.746, 0.3068, 0.0374]]}, "structure_after_r2scan": {"lattice_angstrom": [[11.952, 0.311, -0.054], [0.311, 12.264, -0.031], [-0.054, -0.031, 11.43]], "sites_fractional": [["Hf", 0.8567, 0.1873, 0.7335], ["O", 0.9882, 0.1005, 0.6377], ["N", 0.4443, 0.3228, 0.3659], ["O", 0.1348, 0.1306, 0.0988], ["N", 0.02, 0.2805, 0.9893], ["O", 0.9389, 0.9029, 0.8459], ["O", 0.8554, 0.971, 0.2312], ["Hf", 0.5611, 0.9678, 0.1901], ["N", 0.6174, 0.2101, 0.4546], ["O", 0.2081, 0.4346, 0.0217], ["O", 0.9378, 0.3356, 0.3768], ["N", 0.3664, 0.2907, 0.9404], ["N", 0.5151, 0.3101, 0.5841], ["N", 0.5976, 0.2904, 0.2179], ["B", 0.4409, 0.0787, 0.9644], ["O", 0.3862, 0.4855, 0.4716], ["B", 0.6797, 0.6373, 0.9214], ["B", 0.3128, 0.8613, 0.1792], ["Hf", 0.2655, 0.3997, 0.8439], ["Hf", 0.1012, 0.3803, 0.3921], ["O", 0.6259, 0.7531, 0.654], ["B", 0.3553, 0.4074, 0.3892], ["Hf", 0.5252, 0.6378, 0.6951], ["B", 0.563, 0.0995, 0.4398], ["B", 0.8853, 0.5825, 0.6509], ["Hf", 0.6242, 0.6848, 0.1787], ["B", 0.382, 0.7796, 0.5228], ["O", 0.4361, 0.6949, 0.8232], ["N", 0.8127, 0.829, 0.6521], ["B", 0.9814, 0.4052, 0.7505], ["B", 0.3743, 0.5965, 0.4629], ["B", 0.8522, 0.6168, 0.2034], ["O", 0.7807, 0.6325, 0.6289], ["O", 0.2718, 0.8229, 0.5555], ["Hf", 0.1, 0.5861, 0.9456], ["Hf", 0.3431, 0.9958, 0.522], ["B", 0.892, 0.9921, 0.9139], ["N", 0.8525, 0.9491, 0.0207], ["O", 0.4388, 0.8582, 0.4757], ["O", 0.2208, 0.9282, 0.1743], ["B", 0.6296, 0.2655, 0.5695], ["N", 0.882, 0.1507, 0.3175], ["B", 0.9225, 0.0392, 0.2959], ["N", 0.2346, 0.2424, 0.7862], ["Hf", 0.9846, 0.8026, 0.7179], ["O", 0.9872, 0.6997, 0.8736], ["B", 0.9633, 0.2322, 0.3395], ["N", 0.777, 0.3154, 0.8495], ["O", 0.0798, 0.2125, 0.3223], ["N", 0.6043, 0.0454, 0.3381], ["B", 0.0636, 0.0173, 0.6053], ["B", 0.4795, 0.3023, 0.2458], ["O", 0.9178, 0.5236, 0.2225], ["B", 0.2191, 0.6933, 0.1082], ["B", 0.7303, 0.2703, 0.9492], ["N", 0.5291, 0.0667, 0.034], ["O", 0.5675, 0.476, 0.6651], ["O", 0.1393, 0.6909, 0.5202], ["O", 0.4801, 0.0776, 0.5116], ["B", 0.8069, 0.9997, 0.1246], ["O", 0.7679, 0.0388, 0.6612], ["O", 0.3063, 0.9007, 0.8568], ["B", 0.9911, 0.4727, 0.1511], ["B", 0.3362, 0.9955, 0.8086], ["O", 0.0371, 0.9108, 0.6097], ["O", 0.4175, 0.9022, 0.1929], ["O", 0.1622, 0.3129, 0.5347], ["O", 0.7248, 0.2869, 0.6289], ["B", 0.0218, 0.3858, 0.9516], ["B", 0.7835, 0.9375, 0.6549], ["O", 0.2803, 0.056, 0.3749], ["O", 0.1896, 0.741, 0.9965], ["O", 0.8822, 0.691, 0.1204], ["O", 0.2569, 0.4116, 0.3349], ["O", 0.1642, 0.7589, 0.7136], ["Hf", 0.124, 0.2142, 0.6555], ["O", 0.483, 0.6572, 0.252], ["O", 0.6344, 0.6142, 0.0262], ["B", 0.1895, 0.7587, 0.5953], ["O", 0.8911, 0.0932, 0.8713], ["B", 0.3169, 0.2069, 0.8718], ["O", 0.978, 0.6461, 0.621], ["O", 0.0551, 0.5238, 0.4741], ["Hf", 0.7081, 0.1691, 0.2889], ["O", 0.0909, 0.4264, 0.1948], ["O", 0.6723, 0.1733, 0.9387], ["O", 0.3869, 0.4252, 0.7209], ["Hf", 0.1589, 0.0598, 0.2625], ["N", 0.0602, 0.4378, 0.844], ["B", 0.4324, 0.3142, 0.0403], ["O", 0.4009, 0.3003, 0.1559], ["N", 0.1629, 0.5965, 0.1259], ["B", 0.3707, 0.679, 0.2651], ["N", 0.9783, 0.2947, 0.7128], ["B", 0.0601, 0.6144, 0.534], ["O", 0.6529, 0.8357, 0.1561], ["O", 0.1678, 0.0541, 0.5825], ["N", 0.7095, 0.0737, 0.126], ["O", 0.7413, 0.7285, 0.9085], ["N", 0.3044, 0.7412, 0.1768], ["O", 0.6623, 0.5709, 0.8262], ["O", 0.3567, 0.0078, 0.6963], ["O", 0.7564, 0.6299, 0.2653], ["B", 0.5116, 0.2864, 0.461], ["B", 0.7377, 0.74, 0.6434], ["B", 0.1728, 0.4815, 0.1238], ["B", 0.6211, 0.3265, 0.1033], ["O", 0.0258, 0.9979, 0.3287], ["B", 0.6417, 0.1074, 0.0264], ["O", 0.9788, 0.476, 0.0292], ["N", 0.3546, 0.0902, 0.89], ["Hf", 0.8737, 0.7835, 0.982], ["O", 0.5368, 0.3566, 0.024], ["O", 0.3224, 0.6435, 0.3643], ["Hf", 0.7319, 0.4319, 0.7407], ["Hf", 0.2816, 0.7439, 0.85], ["B", 0.4785, 0.4033, 0.6564], ["O", 0.2338, 0.578, 0.8439], ["N", 0.4136, 0.6673, 0.5534], ["B", 0.0784, 0.206, 0.045], ["N", 0.8919, 0.4818, 0.7049], ["O", 0.7285, 0.3194, 0.0593]]}, "run_times": ["r²SCAN and HSE06 on the channel's crystal in our DFT code (4 atoms): 11 s on 16 vCPUs (Intel Xeon).", "melt, quench and vibrations of the glass with PET-MAD, 6 runs (122 atoms): 2,668 to 2,915 s each on 4 vCPUs (AMD EPYC).", "r²SCAN relaxation of the glass in our DFT code, 6 runs (122 atoms): 206 to 900 s each on 16 vCPUs (AMD EPYC).", "levels of the glass in our DFT code, once with HSE06 and twice with dielectric-dependent PBE0, 6 runs (122 atoms): 377 to 585 s each on 16 vCPUs (AMD EPYC, Intel Xeon).", "melt and quench of the insulator on the channel with PET-MAD, 10 runs (305 atoms): 1,310 to 2,922 s each on 16 vCPUs (AMD EPYC).", "r²SCAN relaxation of the stack in our DFT code, 10 runs (395 atoms): 509 to 1,805 s each on 16 vCPUs (Intel Xeon)."]}